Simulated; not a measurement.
{"formula": "Y3AsSe6", "space_group": "Cmc2_1", "property": "orbital make-up of the electronic states", "method": {"name": "r²SCAN+rVV10, with Löwdin's projections of the states", "program": "our DFT code", "known_error": "In our tests on 61 crystals, our DFT code and VASP agreed within 0.05 eV on a centre and 1 point on a share nine times in ten, but another choice of orbitals often changes a share by 10 to 60% of itself, and typically moves a centre by 0.1 eV, or by 0.3 for an early metal's d and 0.7 for a metal's p."}, "notes": ["Our DFT code projects the states on free atoms' orbitals, made orthogonal by Löwdin's method, and our own script averages over energy, so counts and shares are approximate.", "A shell's centre is the mean energy of the middle 80% of its filled states, over all its element's atoms, and its marks are the means around their 10% and 90% points. Its count includes its share of the bonds, so a formally empty shell has one too.", "Energies are from the valence-band top, and states are counted down to −17 eV. A shell may have gaps between its marks, so its centre is a mean and needn't be a level. Weight in a distant band can pull a mark far out, and the centre too.", "The shares of the highest filled and the lowest empty state are means over any states that are degenerate with them. Those within 0.3 eV can differ, since a flatter band nearby can outweigh that state.", "The rest of the states lies in shells that aren't named, such as most elements' outer s, or in no orbital, as between the atoms. Most metals' empty p shells aren't projected on, so their neighbours' counts and shares take in part of that weight.", "The d shell of Y is wide enough to take in part of the neighbours' states, so its weight in the filled states can be too high.", "These states are calculated without spin–orbit coupling, which would split Se 4p.", "The remaining notes are on the crystal's structure and ground state.", "The gap in r²SCAN+rVV10 is typically 20 to 30% too narrow, by our tests."], "values": {"filled_shells": {"Y 4d": {"electrons_per_atom": 1.8, "centre_eV": null, "lower_mark_eV": null, "upper_mark_eV": -0.8}, "As 4s": {"electrons_per_atom": 1.9, "centre_eV": -10.24, "lower_mark_eV": -14.1, "upper_mark_eV": -1.7}, "As 4p": {"electrons_per_atom": 2.7, "centre_eV": null, "lower_mark_eV": null, "upper_mark_eV": -1.7}, "Se 4p": {"electrons_per_atom": 4.6, "centre_eV": -2.19, "lower_mark_eV": -4.2, "upper_mark_eV": -0.5}}, "shares_within_0.3_eV_of_the_valence_band_top_percent": {"Se 4p": 79, "Y 4d": 8, "As 4s": 7, "As 4p": 3, "the rest": 3}, "shares_within_0.3_eV_of_the_conduction_band_bottom_percent": {"As 4p": 34, "Y 4d": 34, "Se 4p": 22, "As 4s": 3, "the rest": 7}, "shares_of_the_highest_filled_state_percent": {"Se 4p": 92, "Y 4d": 7, "the rest": 1}, "shares_of_the_lowest_empty_state_percent": {"Y 4d": 41, "As 4p": 31, "Se 4p": 18, "As 4s": 3, "the rest": 7}}, "structure": {"cell": {"a": 11, "b": 13.774, "c": 6.877}, "sites": [["Y", "4a", 0, 0.0953, 0], ["Y", "8b", 0.1812, 0.4008, 0.1063], ["As", "4a", 0, 0.3199, 0.6234], ["Se", "4a", 0, 0.266, 0.2613], ["Se", "4a", 0, 0.4881, 0.8652], ["Se", "8b", 0.1625, 0.2385, 0.8058], ["Se", "8b", 0.1654, 0.0334, 0.3002]], "relaxed_in": "r²SCAN+rVV10", "starting_structure": "a calculated one from the Alexandria database"}, "ground_state": {"method": "r²SCAN+rVV10", "program": "our DFT code", "energy_above_hull_meV_per_atom": 70, "magnetic_order": "none"}, "notes_on_the_results": {"notes": ["Part of Y 4d lies far down, among the s bands, which pull its lower mark down to −11.2 eV, and can pull its centre too, which comes out at −3.08 eV, so neither is given as a value.", "Part of As 4p lies far down, among the s bands, which pull its lower mark down to −10.4 eV, and can pull its centre too, which comes out at −4.24 eV, so neither is given as a value."]}, "run_times": {"this_property": ["Our DFT code, r²SCAN+rVV10 single point with density of states (20 atoms, 36 k-points, 392-point k-mesh for the density of states): 2.0 min on 16 vCPUs (Intel Xeon)."]}}